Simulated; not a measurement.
{"formula": "Ca2TeO5", "space_group": "P2_1/c", "property": "electric field gradients and quadrupole couplings", "method": {"name": "r²SCAN", "program": "dft", "known_error": "In our tests on 74 crystals, 83 quadrupole couplings of various elements lay typically 10% from the measured ones, and within 25% four times in five, though small ones can be far off."}, "notes": ["The gradients are for atoms at rest. Vzz is the tensor's principal value of largest size. A coupling is the size of eQVzz/h, for the isotope's tabulated quadrupole moment Q (Stone, IAEA, INDC(NDS)-0833, 2021). A site's number counts its element's sites in the structure's order.", "Spin–orbit coupling is left out, which can move the gradients at and beside Te. In our tests it moved some heavy elements' by next to nothing, and Bi's in Bi₂Se₃ by over half.", "The remaining notes are on the crystal's structure and ground state.", "The gap in r²SCAN is typically 20 to 30% too narrow, by our tests."], "structure": {"cell": {"a": 7.441, "b": 5.367, "c": 11.075, "beta": 108.29}, "sites": [["Ca", "4e", 0.1558, 0.0603, 0.3171], ["Ca", "4e", 0.3405, 0.5048, 0.1358], ["Te", "2a", 0, 0, 0], ["Te", "2b", 0.5, 0, 0], ["O", "4e", 0.0174, 0.2382, 0.619], ["O", "4e", 0.1079, 0.7118, 0.6411], ["O", "4e", 0.2511, 0.1348, 0.9997], ["O", "4e", 0.3982, 0.6973, 0.9229], ["O", "4e", 0.4471, 0.1609, 0.8362]], "relaxed_in": "r²SCAN", "starting_structure": "a guess, made by putting other elements into another crystal's structure, and relaxing or resizing it with learned potentials"}, "values": {"sites": {"Ca1": {"Vzz_1e21_V_per_m2": -1.9, "asymmetry": 0.43, "isotope": "43Ca", "quadrupole_coupling_size_MHz": 1.87, "highest_NQR_line_MHz": 0.394}, "Ca2": {"Vzz_1e21_V_per_m2": 2.09, "asymmetry": 0.53, "isotope": "43Ca", "quadrupole_coupling_size_MHz": 2.06, "highest_NQR_line_MHz": 0.429}, "Te1": {"Vzz_1e21_V_per_m2": 25.9, "asymmetry": 0.11}, "Te2": {"Vzz_1e21_V_per_m2": 22.4, "asymmetry": 0.54}, "O1": {"Vzz_1e21_V_per_m2": 12.0, "asymmetry": 0.08, "Vzz_axis": "towards a neighbouring Te", "isotope": "17O", "quadrupole_coupling_size_MHz": 7.45, "highest_NQR_line_MHz": 2.23}, "O2": {"Vzz_1e21_V_per_m2": 11.7, "asymmetry": 0.21, "Vzz_axis": "towards a neighbouring Te", "isotope": "17O", "quadrupole_coupling_size_MHz": 7.24, "highest_NQR_line_MHz": 2.15}, "O3": {"Vzz_1e21_V_per_m2": 10.9, "asymmetry": 0.71, "Vzz_axis": "along a", "isotope": "17O", "quadrupole_coupling_size_MHz": 6.73, "highest_NQR_line_MHz": 1.87}, "O4": {"Vzz_1e21_V_per_m2": 12.5, "asymmetry": 0.32, "Vzz_axis": "towards a neighbouring Te", "isotope": "17O", "quadrupole_coupling_size_MHz": 7.71, "highest_NQR_line_MHz": 2.27}, "O5": {"Vzz_1e21_V_per_m2": 11.5, "asymmetry": 0.13, "Vzz_axis": "towards a neighbouring Te", "isotope": "17O", "quadrupole_coupling_size_MHz": 7.11, "highest_NQR_line_MHz": 2.13}}}, "ground_state": {"method": "r²SCAN", "program": "dft", "energy_above_hull_meV_per_atom": 2, "magnetic_order": "none"}, "notes_on_the_results": {"notes": ["By Löwdin's projections, O1's p orbital along the axis of Vzz holds 1.48 electrons, and the two across it 1.80 each on average; O2's p orbital along the axis of Vzz holds 1.49 electrons, and the two across it 1.79 each on average; O4's p orbital along the axis of Vzz holds 1.47 electrons, and the two across it 1.80 each on average. These counts move charge from anions to cations, so they compare only between sites with like neighbours, and to about 0.03 electron. In our tests such counts followed large changes of a gradient, but not always those of about 10%."]}, "run_times": {"this_property": ["r²SCAN single point with electric field gradients (32 atoms, 96 k-points): 14 s on 16 vCPUs (AMD EPYC).", "r²SCAN single point (32 atoms, 96 k-points): 24 s on 16 vCPUs (AMD EPYC).", "Together these used 10 vCPU-minutes."]}}